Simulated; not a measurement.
{"material": "amorphous SiO₂/largely crystalline HfO₂ with an oxide layer of 50% Dy and 50% Ga", "family": "dipole layers between amorphous silica and largely crystalline hafnia", "design": {"dopant": "Ga", "codopant": "Dy", "share": 50}, "added_cations_1e14_per_cm2": {"Dy": 3.63, "Ga": 3.63}, "method": "Learned potentials made this structure. NEP89 quenched the two films, and PET-MAD relaxed them, and then, with every mass set to 25 u, melted the middle of the stack at 5000 K, held it at 3200 K for 4.5 ps, cooled it to 1400 K in 9 ps and then to 100 K, and relaxed it. r²SCAN in our DFT code at 500 eV (PAW, Γ point, dipole correction) then relaxed it for up to 12 steps, towards 0.12 eV/Å. Atoms tagged 0 stayed where the potentials put them, and those tagged 2 moved as one body. The undoped stacks' and crystalline oxides' values were calculated beforehand in our DFT code, with the same PAW files. A threshold shift is the vacuum step of a blank, which is the same stack with a layer of HfO₂, less this stack's. The learned potential is poor for open 4f shells, so it melted Y in place of Dy, and only the DFT relaxation tells the two apart. There Dy is trivalent, with its 4f electrons held in the core, so their levels are left out of the gap.", "check_against_measurements": "This method missed its check: for six elements, differences between mean shifts were 0.32 V off, where 0.25 was allowed and predicting no change gives 0.44. That supports a large change's direction, and not its size. The other quantities are unchecked. Measured with Dy alone, in other stacks: about −0.25 V from a 1 nm cap, of which an unknown share reached the interface (Van Elshocht et al., Journal of Vacuum Science and Technology B 27, 209, 2009). No measured shift was compared for Ga.", "limits": "There is no silicon channel, gate metal or fixed charge, and the layer was put at the interface by hand. The potentials have no explicit long-range electrostatics. PET-MAD's energies favour large dipoles more than r²SCAN's do, so it probably exaggerates differences between layers. The slab's free faces can set its gap. The melt's height is fixed by an assumed volume for each oxide, which the added thickness mostly repeats.", "note": "This is one small glass. Its step scatters from glass to glass by 0.6 to 1.2 V, depending on the layer, so only the mean of many is a prediction. A state's shares are as our DFT code divides it among the atoms, and another division would give other shares.", "caution": "Some of these results are doubtful; see the notes after them.", "zero_of_the_shifts": "The blank only adds HfO₂ to HfO₂, which should shift nothing, yet its vacuum step lies 0.26 ± 0.05 V from that of the stack with no layer, for an unknown cause. So the zero of these shifts is unsure by about that much, and those from the blank were mostly more negative than the measured ones. This layer's mean shift is negative from the blank and positive from the stack with no layer, so the calculation doesn't show which way it moves a threshold.", "threshold_shift_of_all_cells_V": {"mean": -0.204, "standard_error": 0.069, "cells": 127, "mean_from_the_stack_with_no_layer": 0.061}, "r2SCAN": {"vacuum_step_hafnia_less_silica_eV": -0.832, "slab_gap_eV": 4.028, "highest_filled_state_shares": {"Si": 0.01, "O": 0.95, "Hf": 0.02, "Dy": 0.01, "Ga": 0.01}, "lowest_empty_state_shares": {"Si": 0.05, "O": 0.59, "Hf": 0.15, "Dy": 0.05, "Ga": 0.16}, "threshold_shift_V": -1.085, "largest_force_left_eV_per_angstrom": 0.115, "dopants": {"Dy": {"effective_coordination_number": 5.6, "oxygen_bond_angstrom": 2.299, "share_of_its_oxygens_on_Si": 0.3, "share_of_its_oxygens_on_Hf": 0.7}, "Ga": {"effective_coordination_number": 3.87, "oxygen_bond_angstrom": 1.853, "share_of_its_oxygens_on_Si": 0.33, "share_of_its_oxygens_on_Hf": 0.53}}, "Si_O_Si_bridges": 43, "oxygens_on_one_Si": 10, "O_O_bonds": 0}, "structure_from_the_learned_potentials": {"cell_angstrom": [10.5, 10.5, 29.0], "elements": "Si Si O O Si O Si O O O O O Si O O O Si O O O O Si O O Si O O O O O Si O O O O O O Si O O Si O O O Si O O O O O O Si O Si O O O Si O Si Si O Si Si Si Si Si O Si O Si O O O O Hf O Hf O O Hf O O Hf Hf Hf O Hf Hf O Hf O O O O O O O O Hf Hf O O O Hf Hf O Hf O O O O O Hf O O Hf Hf O O O Hf O O O O O Hf O O O Hf Hf O O O O Hf Hf Hf O O O O O O O Dy Dy O O O O Ga Ga O O Dy Dy O O Ga O Ga", "tags": "11101100101010010100111100111001100011101110011100100000011110100000011022212222111112112111122221212221221222112112221111211121112221221121212111111111111111111111", "positions_angstrom": [[8.144, 7.8, 11.356], [0.735, 3.318, 13.964], [9.207, 7.792, 10.094], [8.092, 8.083, 7.81], [0.052, 2.116, 8.963], [1.896, 9.887, 14.363], [3.524, 4.917, 7.836], [3.116, 3.634, 6.891], [10.101, 2.514, 10.474], [4.098, 6.416, 5.344], [0.294, 6.058, 12.141], [0.769, 2.7, 5.915], [0.995, 10.468, 10.529], [2.774, 8.664, 6.314], [2.64, 6.227, 7.477], [7.758, 1.551, 9.682], [5.498, 5.743, 5.976], [8.033, 3.794, 10.995], [1.29, 6.825, 5.388], [4.812, 10.078, 5.908], [1.978, 9.214, 10.152], [1.707, 5.397, 12.176], [9.904, 4.176, 14.013], [4.623, 10.015, 10.763], [6.309, 0.128, 6.102], [5.06, 5.32, 7.483], [5.699, 9.719, 13.229], [5.146, 5.713, 13.361], [3.5, 4.282, 9.296], [6.863, 2.955, 7.545], [2.055, 2.389, 6.871], [5.221, 2.221, 9.317], [2.41, 0.998, 10.587], [10.346, 6.828, 7.729], [1.585, 2.335, 8.429], [8.13, 5.674, 8.823], [8.295, 1.397, 12.3], [5.42, 9.042, 11.8], [4.372, 3.272, 11.536], [6.619, 6.899, 5.92], [8.514, 2.253, 10.968], [0.41, 10.341, 12.009], [3.039, 5.738, 11.285], [3.594, 10.123, 8.343], [2.75, 7.057, 6.083], [7.668, 6.231, 11.434], [5.918, 4.79, 10.015], [4.38, 7.813, 12.021], [6.418, 1.572, 5.343], [9.166, 7.465, 5.488], [6.795, 8.669, 11.028], [3.431, 10.082, 6.737], [10.021, 4.987, 5.978], [7.791, 7.989, 6.203], [2.642, 0.963, 6.373], [6.151, 4.342, 5.369], [6.517, 0.387, 7.687], [0.637, 0.089, 13.613], [0.086, 0.447, 9.268], [3.3, 10.166, 9.907], [4.787, 3.634, 10.045], [9.66, 3.036, 7.898], [7.475, 5.108, 10.264], [9.029, 7.041, 8.649], [10.364, 6.546, 6.118], [6.956, 3.012, 5.912], [6.589, 1.735, 8.573], [8.534, 3.008, 5.516], [9.867, 3.431, 6.323], [1.643, 3.718, 12.484], [3.956, 6.359, 12.522], [7.341, 9.453, 5.65], [6.021, 7.393, 23.651], [8.413, 9.142, 21.644], [3.213, 0.392, 23.598], [4.048, 10.409, 14.663], [5.692, 2.143, 21.84], [9.83, 0.389, 22.129], [6.02, 0.393, 23.651], [3.164, 9.144, 21.642], [5.747, 5.787, 15.275], [7.486, 6.868, 15.224], [10.414, 1.44, 17.552], [3.717, 0.793, 18.412], [6.443, 2.269, 19.615], [7.164, 9.142, 23.228], [1.013, 5.497, 18.545], [8.584, 0.312, 17.922], [4.579, 7.393, 22.124], [3.713, 5.863, 18.502], [3.885, 7.695, 17.256], [8.018, 0.776, 16.009], [4.59, 3.999, 20.048], [5.692, 5.642, 21.839], [3.163, 2.144, 21.642], [0.771, 0.389, 23.654], [3.163, 5.646, 21.642], [9.177, 6.514, 17.424], [8.461, 3.894, 23.603], [5.662, 5.761, 19.366], [1.916, 5.64, 23.229], [6.02, 3.894, 23.653], [0.441, 9.141, 21.841], [1.85, 8.148, 17.727], [7.166, 5.642, 23.229], [1.916, 2.14, 23.229], [10.12, 3.661, 19.987], [7.165, 2.142, 23.23], [0.771, 3.891, 23.657], [3.212, 3.892, 23.597], [6.446, 4.034, 15.63], [4.841, 7.511, 20.08], [8.413, 2.144, 21.645], [6.581, 2.216, 16.363], [3.79, 5.931, 15.954], [3.213, 7.393, 23.6], [9.828, 7.39, 22.129], [4.58, 3.894, 22.125], [4.868, 0.615, 20.057], [2.37, 2.812, 18.901], [3.147, 0.499, 16.489], [2.569, 4.731, 19.547], [0.441, 5.64, 21.842], [10.075, 9.31, 17.814], [5.246, 2.132, 17.924], [10.154, 7.455, 20.038], [0.44, 2.141, 21.844], [6.25, 9.011, 19.517], [3.397, 1.152, 13.302], [1.907, 0.175, 19.04], [0.772, 7.39, 23.654], [1.917, 9.139, 23.228], [9.829, 3.89, 22.13], [4.645, 9.361, 18.208], [8.462, 7.393, 23.604], [8.462, 0.391, 23.602], [7.282, 0.323, 19.562], [0.599, 9.116, 19.51], [4.58, 0.394, 22.126], [0.565, 2.014, 19.312], [5.691, 9.143, 21.838], [10.005, 0.313, 19.983], [8.413, 5.644, 21.644], [8.679, 8.235, 12.803], [0.654, 1.718, 13.826], [0.702, 6.532, 15.512], [2.559, 6.134, 13.485], [1.054, 10.28, 16.451], [7.816, 10.458, 13.865], [7.079, 4.295, 19.471], [7.24, 7.135, 19.454], [7.366, 9.104, 17.702], [5.86, 6.617, 17.327], [0.516, 6.792, 17.335], [3.006, 2.27, 12.036], [1.803, 3.741, 15.103], [9.93, 10.075, 14.549], [9.046, 5.559, 19.407], [9.474, 6.322, 13.94], [4.212, 8.517, 15.531], [5.623, 1.034, 15.141], [7.623, 7.41, 17.062], [7.792, 2.243, 18.076], [2.209, 5.491, 15.233]]}, "structure_after_r2SCAN": {"cell_angstrom": [10.5, 10.5, 29.0], "elements": "Si Si O O Si O Si O O O O O Si O O O Si O O O O Si O O Si O O O O O Si O O O O O O Si O O Si O O O Si O O O O O O Si O Si O O O Si O Si Si O Si Si Si Si Si O Si O Si O O O O Hf O Hf O O Hf O O Hf Hf Hf O Hf Hf O Hf O O O O O O O O Hf Hf O O O Hf Hf O Hf O O O O O Hf O O Hf Hf O O O Hf O O O O O Hf O O O Hf Hf O O O O Hf Hf Hf O O O O O O O Dy Dy O O O O Ga Ga O O Dy Dy O O Ga O Ga", "tags": "11101100101010010100111100111001100011101110011100100000011110100000011022212222111112112111122221212221221222112112221111211121112221221121212111111111111111111111", "positions_angstrom": [[8.156, 7.803, 11.32], [0.722, 3.325, 13.8], [9.233, 7.803, 10.074], [8.092, 8.083, 7.81], [0.05, 2.099, 8.94], [1.958, 9.899, 14.131], [3.524, 4.917, 7.836], [3.116, 3.634, 6.891], [10.116, 2.476, 10.455], [4.098, 6.416, 5.344], [0.273, 6.112, 12.055], [0.769, 2.7, 5.915], [0.976, 10.435, 10.441], [2.774, 8.664, 6.314], [2.64, 6.227, 7.477], [7.782, 1.537, 9.647], [5.498, 5.743, 5.976], [8.045, 3.779, 10.954], [1.29, 6.825, 5.388], [4.812, 10.078, 5.908], [1.995, 9.2, 10.11], [1.685, 5.452, 12.04], [9.889, 4.172, 13.888], [4.66, 10.08, 10.704], [6.309, 0.128, 6.102], [5.06, 5.32, 7.483], [5.742, 9.66, 13.12], [5.169, 5.763, 13.132], [3.51, 4.26, 9.28], [6.863, 2.955, 7.545], [2.055, 2.389, 6.871], [5.241, 2.229, 9.34], [2.378, 0.987, 10.551], [10.346, 6.828, 7.729], [1.585, 2.335, 8.429], [8.13, 5.674, 8.823], [8.304, 1.386, 12.262], [5.436, 9.034, 11.683], [4.357, 3.334, 11.535], [6.619, 6.899, 5.92], [8.526, 2.24, 10.939], [0.33, 10.286, 11.884], [2.979, 5.82, 11.11], [3.594, 10.123, 8.343], [2.75, 7.057, 6.083], [7.719, 6.225, 11.429], [5.923, 4.816, 10.016], [4.326, 7.864, 11.85], [6.418, 1.572, 5.343], [9.166, 7.465, 5.488], [6.794, 8.617, 10.912], [3.431, 10.082, 6.737], [10.021, 4.987, 5.978], [7.791, 7.989, 6.203], [2.642, 0.963, 6.373], [6.151, 4.342, 5.369], [6.517, 0.387, 7.687], [0.654, 0.087, 13.461], [0.084, 0.427, 9.172], [3.301, 10.181, 9.901], [4.803, 3.651, 10.047], [9.66, 3.036, 7.898], [7.486, 5.11, 10.263], [9.029, 7.041, 8.649], [10.364, 6.546, 6.118], [6.956, 3.012, 5.912], [6.589, 1.735, 8.573], [8.534, 3.008, 5.516], [9.867, 3.431, 6.323], [1.618, 3.771, 12.328], [3.941, 6.395, 12.341], [7.341, 9.453, 5.65], [6.126, 7.357, 23.36], [8.518, 9.106, 21.353], [3.318, 0.356, 23.308], [4.121, 10.406, 14.483], [5.797, 2.107, 21.549], [9.935, 0.353, 21.838], [6.125, 0.357, 23.36], [3.268, 9.108, 21.351], [5.785, 5.794, 15.045], [7.514, 6.874, 15.047], [10.512, 1.406, 17.281], [3.767, 0.864, 18.166], [6.536, 2.269, 19.355], [7.269, 9.106, 22.938], [1.1, 5.429, 18.249], [8.666, 0.299, 17.677], [4.684, 7.357, 21.834], [3.776, 5.839, 18.294], [3.934, 7.682, 17.056], [8.123, 0.818, 15.793], [4.688, 3.943, 19.762], [5.797, 5.606, 21.548], [3.268, 2.108, 21.351], [0.876, 0.353, 23.364], [3.268, 5.61, 21.351], [9.245, 6.457, 17.125], [8.566, 3.858, 23.312], [5.745, 5.735, 19.1], [2.021, 5.604, 22.938], [6.125, 3.858, 23.362], [0.546, 9.105, 21.55], [1.905, 8.13, 17.541], [7.271, 5.606, 22.939], [2.021, 2.104, 22.938], [10.264, 3.634, 19.707], [7.27, 2.106, 22.939], [0.876, 3.855, 23.366], [3.316, 3.856, 23.307], [6.5, 4.046, 15.365], [4.944, 7.496, 19.788], [8.518, 2.108, 21.354], [6.681, 2.242, 16.13], [3.848, 5.891, 15.761], [3.318, 7.357, 23.31], [9.933, 7.354, 21.839], [4.685, 3.858, 21.834], [4.958, 0.563, 19.772], [2.493, 2.743, 18.606], [3.208, 0.527, 16.267], [2.638, 4.678, 19.279], [0.546, 5.605, 21.552], [10.126, 9.26, 17.574], [5.344, 2.143, 17.669], [10.265, 7.394, 19.744], [0.545, 2.105, 21.554], [6.284, 9.053, 19.216], [3.508, 1.192, 13.16], [1.977, 0.146, 18.78], [0.877, 7.354, 23.363], [2.022, 9.103, 22.938], [9.934, 3.854, 21.839], [4.694, 9.37, 17.938], [8.567, 7.357, 23.313], [8.567, 0.355, 23.311], [7.366, 0.316, 19.309], [0.685, 9.08, 19.256], [4.685, 0.358, 21.836], [0.666, 1.962, 19.035], [5.796, 9.107, 21.548], [10.082, 0.292, 19.703], [8.518, 5.609, 21.354], [8.668, 8.283, 12.753], [0.705, 1.729, 13.577], [0.783, 6.546, 15.309], [2.586, 6.128, 13.334], [1.14, 10.224, 16.248], [7.842, 10.406, 13.78], [7.178, 4.286, 19.21], [7.338, 7.111, 19.083], [7.408, 9.127, 17.415], [5.881, 6.617, 17.08], [0.568, 6.788, 17.127], [2.964, 2.326, 11.97], [1.81, 3.719, 14.929], [10.006, 10.09, 14.469], [9.139, 5.494, 19.118], [9.49, 6.331, 13.89], [4.179, 8.496, 15.321], [5.735, 0.982, 14.974], [7.666, 7.38, 16.921], [7.897, 2.25, 17.846], [2.261, 5.458, 15.076]]}, "notes_on_the_results": {"known_limit": "Where our DFT code holds a lanthanide's 4f shell in the core, it uses pslibrary's PAW files with an added f projector. That projector was set by agreement with VASP, so a repeat in VASP isn't wholly independent. "}, "run_times": ["melt and quench of 2 cells with the learned potential PET-MAD, 64 runs (164 atoms): 2,379 to 7,115 s each on 4 vCPUs (AMD EPYC, Intel Xeon).", "r²SCAN relaxation in our DFT code, 128 runs (164 atoms): 133 to 1,207 s each on 16 vCPUs (AMD EPYC, Intel Xeon).", "HSE06 single point in our DFT code, 4 runs (164 atoms): 446 to 975 s each on 16 vCPUs (AMD EPYC, Intel Xeon)."]}